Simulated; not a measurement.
{"formula": "Al", "space_group": "Fm-3m", "property": "the elastic constants, and the bulk, shear and Young's moduli", "method": {"name": "small strains, starting from the crystal as relaxed in revPBE", "program": "our DFT code", "run_in": "revPBE", "as_run": ["Our DFT code strained the relaxed crystal, in revPBE."], "in_general": "The cell is strained slightly along each independent direction, its atoms are relaxed, and the elastic constants are read from the stresses, in the ground state's own method and magnetic order. The moduli are Hill's means for a dense polycrystal at 0 K. They say how a perfect crystal gives at first, and nothing of when it yields or breaks. Our DFT code, VASP or ABINIT gives the forces and stresses, and our own scripts fit the constants to them. Outside our DFT code they also relax the atoms, and they correct VASP's stress for its cutoff."}, "notes": ["Our DFT code strained the relaxed crystal, in revPBE."], "values": {"bulk_modulus_in_GPa": 77, "shear_modulus_in_GPa": 29, "Young's_modulus_in_GPa": 78}, "structure": {"cell": {"a": 4.06}, "sites": [["Al", "4a", 0, 0, 0]], "relaxed_in": "revPBE", "starting_structure": "a measured one from the Crystallography Open Database"}, "notes_on_the_results": {"notes": ["Elastic constants in GPa (atoms relaxed under strains of about 2%): C₁₁ = 110, C₁₂ = 59.8, C₄₄ = 32.5.", "A polycrystal, by Hill's mean: bulk modulus 76.6 GPa, shear modulus 29.3 GPa, Young's modulus 78.1 GPa, Poisson's ratio 0.33."]}, "run_times": {"this_calculation": ["Our DFT code, revPBE relaxation in a fixed cell for the elastic constants, 2 runs (1 atom, 28×28×28 k-mesh, 1 step): 4 s each on 4 vCPUs (AMD EPYC)."]}}